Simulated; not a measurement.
{"formula": "Cs3CmSb2O6", "space_group": "P-3m1", "property": "Mössbauer parameters", "of": {"nucleus": "121Sb"}, "method": {"name": "r²SCAN", "program": "dft", "known_error": "In our tests its isomer shifts missed 16 measured ones by 0.5 mm/s on average, and its quadrupole couplings missed 83 measured ones of various elements, three of them Sb's, by 10% in the median."}, "notes": ["The parameters are for atoms at rest. Velocities are for the γ ray of 37.13 keV. The coupling is eQVzz, for the ground level's tabulated quadrupole moment Q of −543 mb (Stone, IAEA, INDC(NDS)-0833, 2021).", "The hyperfine field rests on the calculated magnetic order, leaves out its orbital and dipolar parts, and isn't given as a value. At Sb in Pd₂MnSb it was 15% too large (Phys. Rev. C 13, OSTI 7362589).", "The isomer shift is against InSb, from the density at the nucleus by a straight line that is fitted to the measured shifts of 16 sites. In our tests that line put InSb itself at +0.47 mm/s, and not at zero. How well it ranks similar crystals hasn't been tested.", "Spin–orbit coupling is left out, which can move the gradients at and beside Cm and Sb. In our tests it moved some heavy elements' by next to nothing, and Bi's in Bi₂Se₃ by over half.", "The gradients are those of the magnetic state, whose order, uneven filling of the orbitals or slight distortion can give a site a gradient or an asymmetry that the structure's symmetry forbids.", "The remaining notes are on the crystal's structure and ground state.", "Nearly all the compounds of Cm from which the hull is built are copies of like elements' compounds, so a missing competing phase is likelier than usual.", "The gap in r²SCAN is typically 20 to 30% too narrow, by our tests.", "With spin–orbit coupling a gap in r²SCAN is usually too narrow, so it needn't be nearer the real one than the gap without.", "r²SCAN can choose the wrong magnetic order, or give one to a crystal that really has none."], "values": {"sites": {"Sb": {"isomer_shift_mm_per_s": 0.46, "quadrupole_coupling_mm_per_s": 12.67, "Vzz_1e21_V_per_m2": -28.9, "asymmetry": 0, "Vzz_axis": "along c", "contact_hyperfine_field_T": null}}}, "structure": {"cell": {"a": 6.336, "c": 7.919}, "sites": [["Cs", "1a", 0, 0, 0], ["Cs", "2d", "1/3", "2/3", 0.3294], ["Cm", "1b", 0, 0, 0.5], ["Sb", "2d", "1/3", "2/3", 0.7863], ["O", "6i", 0.1762, 0.8238, 0.6727]], "relaxed_in": "r²SCAN", "starting_structure": "a guess, made by putting other elements into another crystal's structure, with its cell estimated from like compounds, by learned potentials and a fit to DFT's volumes"}, "ground_state": {"method": "r²SCAN", "program": "dft", "energy_above_hull_meV_per_atom": 0, "magnetic_order": "antiferromagnetic"}, "notes_on_the_results": {"notes": ["At Sb the calculation gives a contact hyperfine field of size 0.9 T.", "By Löwdin's projections, Sb's valence shell holds 1.44 s and 2.12 p electrons, of which the p orbital along the axis of Vzz holds 0.97 electrons, and the two across it 0.58 each on average. These counts move charge from anions to cations, so they compare only between sites with like neighbours, and to about 0.03 electron. In our tests such counts followed large changes of a gradient, but not always those of about 10%. In a few test crystals an s electron was worth about −19 mm/s of shift, and a p electron +1."]}, "run_times": {"this_property": ["r²SCAN single point with electric field gradients (24 atoms, 72 k-points, spin-polarised): 53 s on 16 vCPUs (Intel Xeon).", "r²SCAN single point (24 atoms, 72 k-points, spin-polarised): 97 s on 16 vCPUs (Intel Xeon).", "Together these used 40 vCPU-minutes."]}}